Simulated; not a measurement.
{"formula": "SbPO4", "space_group": "Pnma", "property": "relaxed structure and formation energy", "method": {"name": "r²SCAN+rVV10", "program": "dft", "known_error": "On layered crystals in our tests, it missed measured formation enthalpies by 0.08 eV per atom and volumes by 1.9% on average. Its competing phases and elements may have used any of our builds. Put on one zero, their energies agreed within 0.13 meV per atom in nine of ten, but about one magnetic run in fifty ended in another state."}, "notes": ["The values with spin–orbit coupling rest on a further run, with no atom moved. All the others leave it out.", "The hull is built from a list of measured and predicted phases of these elements, in the same method. Most of those were relaxed by a learned potential and then loosely by DFT, which in a few left the potential's cell as it was.", "A label such as O1 counts that element's sites, in the structure's order.", "The formation energy is relative to rhombohedral Sb, black P (measured enthalpies usually start from red P or else from white P, which lies higher) and O₂ molecules.", "The gap in r²SCAN+rVV10 is typically 20 to 30% too narrow, by our tests."], "caution": "Some of these results are doubtful; see the notes after them.", "structure": {"cell": {"a": 9.397, "b": 6.722, "c": 5.084}, "sites": [["Sb", "4c", 0.157, 0.25, 0.3353], ["P", "4c", 0.3884, 0.25, 0.8015], ["O", "4c", 0.0529, 0.25, 0.6938], ["O", "4c", 0.3493, 0.25, 0.5046], ["O", "8d", 0.1711, 0.5673, 0.4435]], "relaxed_in": "r²SCAN+rVV10", "before_relaxation": {"source": "a calculated one from the Materials Project", "space_group": "Pnma", "cell": {"a": 9.984, "b": 7.258, "c": 4.787}, "sites": [["Sb", "4c", 0.2055, 0.25, 0.1087], ["P", "4c", 0.4035, 0.25, 0.6818], ["O", "4c", 0.0526, 0.25, 0.7478], ["O", "4c", 0.3873, 0.25, 0.3608], ["O", "8d", 0.1762, 0.5847, 0.3229]]}}, "values": {"formation_energy_eV_per_atom": -2.062, "energy_above_hull_meV_per_atom": 6, "cohesive_energy_eV_per_atom": 5.02, "band_gap_eV": 4.28, "gap_is_direct": false, "least_direct_gap_eV": 4.62, "density_g_per_cm3": 4.48, "volume_Å3_per_atom": 13.38, "magnetic_order": "none", "formation_energy_with_spin_orbit_eV_per_atom": -2.055, "band_gap_with_spin_orbit_eV": 4.23, "least_direct_gap_with_spin_orbit_eV": 4.54, "dimensions_of_bonding": 3, "is_polar": false, "nearest_neighbours_Å": {"P–O": 1.53, "Sb–O": 2.0}, "neighbours": {"Sb": "6 O (4 at 2.00 to 2.21 and 2 at 2.84 Å) [2 more O at 3.37 to 3.40 Å]", "P": "4 O (2 at 1.53 and 2 at 1.55 Å)", "O1": "1 P at 1.55 Å and 1 Sb at 2.07 Å (P–O–Sb 119°)", "O2": "1 P at 1.55 Å and 1 Sb at 2.00 Å (P–O–Sb 129°)", "O3": "1 P at 1.53 Å and 2 Sb at 2.21 and 2.84 Å"}, "shortest_distances_of_other_pairs_Å": {"Sb–P": 3.13}, "lowest_mixture_of_other_formulas": [{"formula": "Sb2P4O13", "space_group": "C2/c", "share_of_atoms": 0.704, "formation_energy_eV_per_atom": -2.127, "structure_is_by_analogy": true}, {"formula": "Sb5O6(PO4)", "space_group": "P2_12_12_1", "share_of_atoms": 0.296, "formation_energy_eV_per_atom": -1.681, "structure_is_from": "the Materials Project"}], "energy_above_that_mixture_meV_per_atom": -67}, "measured": ["Measured on SbPO4 (P21/m): density 4.45 g/cm³ (X-ray density)."], "notes_on_the_results": {"notes": ["DFT reaches this structure both by itself and after a learned potential has taken the relaxation's first steps. No distortion of lower symmetry was looked for, except any that an order of spins or orbitals brings, so the crystal may be unstable against one.", "The crystal's relaxation moved far from the starting structure.", "Through its 6 O, Sb shares an edge with 1 P, and corners with 4 Sb (Sb–O–Sb 129°) and 4 P. Through its 4 O, P shares an edge with 1 Sb, and corners with 4 Sb.", "The crystal's strongest bonds, judged by their lengths, formed layers before its relaxation, and now form a three-dimensional network. A bond that joins them, Sb–O, has shortened from 2.65 to 2.21 Å.", "The crystal lies 6 meV per atom above another structure of this formula, one from the Materials Project in space group P2_1/m, whose strongest bonds, judged by their lengths, form layers. That structure has a formation energy of −2.068 eV per atom and 13.5 Å³ per atom, and is listed with 12 atoms in its primitive cell. On its own mesh of k-points, that structure's gap is 4.7 eV in r²SCAN+rVV10. The Materials Project or the COD lists a sample in that space group.", "No moments survive from a start with parallel spins.", "The band gap is indirect, from the zone-boundary point k = (0, 0.5, 0.5) to a point near k = (0, 0.42, 0). The least direct gap lies at a point near k = (0.06, 0.39, 0). Here k is in the reciprocal axes of the conventional cell."]}, "run_times": {"relaxation_and_ground_state": ["The learned potential PET-MAD, first guess at the structure, which DFT may not use (24 atoms): 14 s on 4 vCPUs (Intel Xeon).", "r²SCAN+rVV10 single point, 3 runs (24 atoms): from 6 s (120 k-points) to 10 s (36 k-points, spin-polarised) on 16 vCPUs (AMD EPYC), summing to 23 s.", "r²SCAN+rVV10 single point (24 atoms, 24 k-points): 11 s on 4 vCPUs (Intel Xeon).", "r²SCAN+rVV10 relaxation, 3 runs (24 atoms): from 6 s (24 k-points, 2 steps) to 13 s (16 k-points, 14 steps) on 16 vCPUs (AMD EPYC), summing to 30 s.", "r²SCAN+rVV10 single point with band energies, 3 runs (24 atoms, 36 k-points): from 7 s (bands at 27 k-points) to 15 s (bands at 14 k-points) on 16 vCPUs, summing to 31 s.", "r²SCAN+rVV10+SOC single point with band energies (24 atoms, 24 k-points, bands at 15 k-points): 14 s on 16 vCPUs (AMD EPYC).", "Together these used 28 vCPU-minutes."]}}